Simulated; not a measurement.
{"subject": "A step of wet etching: the In–N bond of InCl₂(H₂O)–NHIn(OH)₂(H₂O), attacked in water by HF, with 3 further water molecules", "context": "The cluster is a free molecule that stands for one site of InN, with no lattice to hold it. A metal starts with at most four neighbours here, fewer than it has in many solids, and so may react far more easily than its film. Its levels include its uptake of water, which is taken to be fast, so they aren't like for like with a nonmetal's. It can take up only the case's own few waters, which it shares with any second metal, so it may still have too few. The etchant is met in dilute HF. Clusters and etchants are crossed systematically, so this needn't be a workable etch, and one step's rate isn't a film's etch rate.", "cluster_smiles": "[OH][In]([OH])(<-[OH2])[NH:2][In:1](<-[OH2])([Cl])[Cl]", "etchant_smiles": "[FH:3]", "numbered_atoms": "1 is the centre, 2 leaves it, and 3 or an atom like it attacks. Protons on N, O, S and halogens are free to move, so the names are of the starting forms.", "total_charge": 0, "method": {"search": "A learned potential (OrbMol-v2), with a correction for the solvent that we fitted to DFT, searched at random for the complexes, intermediates and saddles, with protons passing directly or by way of the other molecules. It kept only paths on which the named etchant breaks the named bond, though a water may bind the centre too, and which leave the cluster's other bonds whole. So an attack by another of the molecules, on another bond or on a capping group may be faster. It also left out structures with a further bridge to a metal, which can be much lower. Most of that search ran on a quicker network that we taught to copy the potential, which then refined the lowest. A second search tried more of the waters on each metal, and other ways of sharing them and their protons, at the minima and saddles of the likelier paths, and a third did so again at those that then seemed to decide the barrier. DFT converged those that seemed clearly lower, and ωB97M-V chose among them. B3LYP-D4 binds each of a metal's ligands about 10 kJ/mol more weakly than ωB97M-V. That, and its liking for H₃O⁺, were then allowed for in choosing those forms, the paths and the side wells. All structures are closed shells, so no path by way of radicals, or of the solid's own electrons and holes, was searched.", "structures_and_vibrations": "B3LYP-D4 in PySCF, in a C-PCM continuum of water with SMD's radii (but at least 2 Å for metals), then converged the lowest candidates, followed each saddle downhill to both its ends by relaxations in short steps, and gave the vibrations, by differences of its forces. Its basis is def2-SVP on H to F, and def2-TZVP on heavier atoms without the main groups' f functions, with diffuse functions on N, chalcogens and halogens. Every structure, vibration and energy here is from DFT or beyond. ", "energies": "Final energies are single points by PySCF, in the def2-TZVPD basis with density fitting, in SMD's continuum of water at 25 °C, with SMD18's radii for Br and I and at least 2 Å for each metal. Elements past Kr have def2's scalar-relativistic core potentials, and there is no other relativity, no spin–orbit coupling and no counterpoise correction. The second continuum is C-PCM, with 1.2 times the van der Waals radii (1.32 Å for H, and at least 2.4 Å for metals) and no surface tensions. The values in a vacuum are on the same structures. There most ions with two or more negative charges don't bind their last electrons, which only the basis holds in. CCSD(T) is a composite estimate of its basis limit in a vacuum, with ωB97M-V's solvation energy added: Hartree–Fock in quadruple zeta, MP2's correlation extrapolated from triple and quadruple zeta (both by PySCF), and Psi4's DLPNO-CCSD(T) less its local MP2 in triple zeta, with its normal cut-offs, but for a tight one on pairs and looser ones on triples. The bases are jun-cc-pV(n+d)Z for H, B to F and Al to Cl, cc-pwCVnZ for the d block, and aug-cc-pwCVnZ less its highest diffuse shell for the heavier p block, with core potentials from Cu on. The d block's outer cores and the heavier p block's d shells are correlated, and other cores are frozen. On 14 small reactions of ours, the local approximation was 0.014 eV (0.6% of their mean size) from canonical CCSD(T) on average, and at most 0.04 eV (3%), and bound every complex a little too weakly.", "charges_and_bond_orders": "Charges, Wiberg's bond orders (both in intrinsic atomic orbitals) and frontier levels are ωB97M-V's in SMD. Atoms are numbered by their lines in that point's own structure, and angles are in degrees.", "free_energies": "A free energy adds to each method's energy the zero-point and thermal terms of a rigid rotor and harmonic oscillator, with Grimme's free-rotor entropy for soft modes, at 1 mol/L. Each state is the lowest arrangement that was found for it, with no symmetry number or entropy of conformers, so values are for one bond. Changes of conformer and of hydrogen bonds, the moves of protons away from an intermediate's centre or within the reactants' and products' complexes, and a metal's uptake of water are all taken to be fast.", "barriers_and_rates": "The barrier is the largest rise in free energy along the path, from the separate reactants, their complex, or any intermediate that is reached before that rise's top. B3LYP-D4, with estimated thermal terms, judges which minima off the path are so reached. But where such a minimum seemed deep enough to raise the barrier, and its way in lay within about 30 kJ/mol of that top, ωB97M-V at 25 °C settles it for all methods. Every method's barrier is along the path that is lowest by ωB97M-V, which needn't be its own lowest. Rates are Eyring's, with no tunnelling or recrossing. The continuum is that of pure water at 25 °C at every temperature, which is a rough stand-in for a hot or concentrated bath, and its own entropy is counted in the energy. Bringing molecules together costs a gas's entropy here, so a barrier from the separate reactants probably grows too fast with temperature, by roughly 15 kJ/mol in 100 K, and these rates give no reliable activation energy."}, "known_errors": "These calculations missed their check against measurements, in every method. On 31 measured rates of molecules in water, ωB97M-V's barriers are 13 kJ/mol (17%) off on average, which is over a hundredfold in rate. It orders 49 of 53 clearly different pairs of molecules' rates rightly, but its differences are about as far off as the measured ones are large. Against 19 etch rates of Si, Ge and their compounds, each taken as one site's barrier, it's 27 kJ/mol (30%) off, and orders only 16 of 21 clear pairs rightly, so it doesn't predict selectivities. Its 22 activation energies are 30 kJ/mol (51%) too low on average. No molecule tested an oxidation, fluoride's attack on Si, or any bond of Si or Ge but Si–O, and nothing tested HfO₂, ZrO₂, a low-k film or any III–V compound but AlN. For metals, ωB97M-V's barriers are 15 kJ/mol (29%) too low on average for eight exchanges on dissolved Al and Ga. Against nine etch rates of metals' oxides they are 44 (54%) too low, and order only 8 of 14 clear pairs rightly. In our own tests, three new searches in place of the one, with an earlier and less thorough way of following them up, moved 102 barriers by 4 kJ/mol (6%) on average, 13 of them by over 10, and by at most 26. Converging and vibrating the structures again in a triple-zeta basis on every atom moved 21 smaller cases' barriers by 1.2 kJ/mol (1.4%) on average, and by at most 4. The forces leave out the grid's response. Adding it, on a finer grid, moved 34 structures' free energies by 0.3 kJ/mol on average (0.4% of a typical barrier), and by at most 3.", "separate_reactants": {"about": "The zero of every level is the cluster alone at 1 mol/L, and the etchant together with its waters at 1 mol/L, each in the continuum. The cluster's form has NH₂(In)(In) and OH(In) in place of the named form's NH(In)(In) and OH₂(In), since none was found that is clearly lower by ωB97M-V. Its metal has taken up no more water there, so the other levels include any that it then binds.", "cluster": {"centre": "In6", "centre's_charge": 1.35, "centre's_neighbours": [{"atoms": "In6–N5", "group": "NH₂(In), which leaves", "length_ang": 2.165, "bond_order": 0.48, "charge": -1.01, "hydrogen_bonds_accepted": 0}, {"atoms": "In6–O7", "group": "OH", "length_ang": 2.08, "bond_order": 0.5, "charge": -0.91, "hydrogen_bonds_accepted": 1, "angle_from_the_leaving_atom": 103}, {"atoms": "In6–Cl8", "group": "Cl", "length_ang": 2.408, "bond_order": 0.73, "charge": -0.51, "hydrogen_bonds_accepted": 0, "angle_from_the_leaving_atom": 113}, {"atoms": "In6–Cl9", "group": "Cl", "length_ang": 2.409, "bond_order": 0.72, "charge": -0.51, "hydrogen_bonds_accepted": 0, "angle_from_the_leaving_atom": 109}], "highest_filled_eV": -10.698, "lowest_empty_eV": -0.159}, "etchant_with_its_waters": {"molecules": "HF + 3 H₂O", "highest_filled_eV": -11.694}}, "mechanism": "binding first: the metal takes a new group, beside its waters or in place of one, and the bond breaks afterwards", "lowest_path_found": [{"point": "the reactants' complex", "molecules": "In₂H₁₄NO₇Cl₂⁺ + F⁻", "free_energy_at_25_C_kJ_per_mol": {"ωB97M-V": -51.1, "PBE0-D3(BJ)": -34.5, "r²SCAN-D4": -58.2, "LC-ωPBE-D3(BJ)": -41.2, "ωB97M-V in C-PCM": -66.1}, "energy_without_thermal_terms_by_ωB97M-V_kJ_per_mol": -127.0, "centre": "In6", "centre's_charge": 1.33, "centre's_neighbours": [{"atoms": "In6–N5", "group": "NH₂(In), which leaves", "length_ang": 2.169, "bond_order": 0.47, "charge": -1.0, "hydrogen_bonds_accepted": 0}, {"atoms": "In6–O7", "group": "OH", "length_ang": 2.089, "bond_order": 0.49, "charge": -0.94, "hydrogen_bonds_accepted": 1, "angle_from_the_leaving_atom": 114}, {"atoms": "In6–Cl8", "group": "Cl", "length_ang": 2.423, "bond_order": 0.72, "charge": -0.52, "hydrogen_bonds_accepted": 0, "angle_from_the_leaving_atom": 123}, {"atoms": "In6–Cl9", "group": "Cl", "length_ang": 2.573, "bond_order": 0.52, "charge": -0.57, "hydrogen_bonds_accepted": 1, "angle_from_the_leaving_atom": 92}, {"atoms": "In6–O13", "group": "OH₂", "length_ang": 2.315, "bond_order": 0.25, "charge": -0.76, "hydrogen_bonds_accepted": 0, "angle_from_the_leaving_atom": 85}]}, {"point": "saddle 1", "what": "Between the two ends of its descents, In6–F10 forms.", "unstable_mode_per_cm": "79i", "that_mode_mostly_changes": ["In6–F10"], "free_energy_at_25_C_kJ_per_mol": {"ωB97M-V": -24.0, "PBE0-D3(BJ)": 1.2, "r²SCAN-D4": -31.7, "LC-ωPBE-D3(BJ)": -7.5, "ωB97M-V in C-PCM": -49.9}, "energy_without_thermal_terms_by_ωB97M-V_kJ_per_mol": -107.6, "centre": "In6", "centre's_charge": 1.29, "centre's_neighbours": [{"atoms": "In6–N5", "group": "NH₂(In), which leaves", "length_ang": 2.198, "bond_order": 0.44, "charge": -0.99, "hydrogen_bonds_accepted": 0}, {"atoms": "In6–O4", "group": "OH₂", "length_ang": 2.362, "bond_order": 0.23, "charge": -0.74, "hydrogen_bonds_accepted": 0, "angle_from_the_leaving_atom": 84}, {"atoms": "In6–O7", "group": "OH", "length_ang": 2.151, "bond_order": 0.42, "charge": -0.91, "hydrogen_bonds_accepted": 2, "angle_from_the_leaving_atom": 89}, {"atoms": "In6–Cl8", "group": "Cl", "length_ang": 2.47, "bond_order": 0.64, "charge": -0.57, "hydrogen_bonds_accepted": 0, "angle_from_the_leaving_atom": 98}, {"atoms": "In6–Cl9", "group": "Cl", "length_ang": 2.465, "bond_order": 0.66, "charge": -0.55, "hydrogen_bonds_accepted": 0, "angle_from_the_leaving_atom": 160}, {"atoms": "In6–F10", "group": "F", "length_ang": 2.684, "bond_order": 0.12, "charge": -0.68, "hydrogen_bonds_accepted": 3, "angle_from_the_leaving_atom": 76}]}, {"point": "intermediate 1", "what": "an intermediate with the bond whole, and a new group other than water on the metal", "molecules": "In₂H₁₂NO₆Cl₂F + H₂O", "free_energy_at_25_C_kJ_per_mol": {"ωB97M-V": -55.3, "PBE0-D3(BJ)": -34.5, "r²SCAN-D4": -59.1, "LC-ωPBE-D3(BJ)": -41.8, "ωB97M-V in C-PCM": -78.3}, "energy_without_thermal_terms_by_ωB97M-V_kJ_per_mol": -134.9, "centre": "In6", "centre's_charge": 1.32, "centre's_neighbours": [{"atoms": "In6–N5", "group": "NH₂(In), which leaves", "length_ang": 2.221, "bond_order": 0.41, "charge": -1.0, "hydrogen_bonds_accepted": 0}, {"atoms": "In6–O7", "group": "OH₂", "length_ang": 2.302, "bond_order": 0.26, "charge": -0.75, "hydrogen_bonds_accepted": 0, "angle_from_the_leaving_atom": 95}, {"atoms": "In6–Cl8", "group": "Cl", "length_ang": 2.487, "bond_order": 0.63, "charge": -0.57, "hydrogen_bonds_accepted": 0, "angle_from_the_leaving_atom": 174}, {"atoms": "In6–Cl9", "group": "Cl", "length_ang": 2.516, "bond_order": 0.6, "charge": -0.6, "hydrogen_bonds_accepted": 0, "angle_from_the_leaving_atom": 89}, {"atoms": "In6–F10", "group": "F", "length_ang": 2.136, "bond_order": 0.34, "charge": -0.68, "hydrogen_bonds_accepted": 1, "angle_from_the_leaving_atom": 88}, {"atoms": "In6–O13", "group": "OH₂", "length_ang": 2.323, "bond_order": 0.25, "charge": -0.74, "hydrogen_bonds_accepted": 0, "angle_from_the_leaving_atom": 84}]}, {"point": "saddle 2", "what": "Between the two ends of its descents, In6–N5 breaks and H27 moves from O13 to N5.", "unstable_mode_per_cm": "171i", "that_mode_mostly_changes": ["N5–H27", "N5–In6"], "free_energy_at_25_C_kJ_per_mol": {"ωB97M-V": 1.6, "PBE0-D3(BJ)": 26.2, "r²SCAN-D4": -5.4, "LC-ωPBE-D3(BJ)": 18.4, "ωB97M-V in C-PCM": -25.5}, "energy_without_thermal_terms_by_ωB97M-V_kJ_per_mol": -60.5, "centre": "In6", "centre's_charge": 1.33, "centre's_neighbours": [{"atoms": "In6–N5", "group": "NH₂(In), which leaves", "length_ang": 2.886, "bond_order": 0.12, "charge": -1.02, "hydrogen_bonds_accepted": 1}, {"atoms": "In6–O7", "group": "OH", "length_ang": 2.099, "bond_order": 0.48, "charge": -0.92, "hydrogen_bonds_accepted": 1, "angle_from_the_leaving_atom": 84}, {"atoms": "In6–Cl8", "group": "Cl", "length_ang": 2.452, "bond_order": 0.67, "charge": -0.55, "hydrogen_bonds_accepted": 0, "angle_from_the_leaving_atom": 165}, {"atoms": "In6–Cl9", "group": "Cl", "length_ang": 2.484, "bond_order": 0.62, "charge": -0.58, "hydrogen_bonds_accepted": 0, "angle_from_the_leaving_atom": 81}, {"atoms": "In6–F10", "group": "F", "length_ang": 2.122, "bond_order": 0.34, "charge": -0.67, "hydrogen_bonds_accepted": 1, "angle_from_the_leaving_atom": 86}, {"atoms": "In6–O13", "group": "OH₂", "length_ang": 2.281, "bond_order": 0.26, "charge": -0.73, "hydrogen_bonds_accepted": 0, "angle_from_the_leaving_atom": 63}], "other_changing_bonds": [{"atoms": "N5–H27", "length_ang": 1.833, "bond_order": 0.1}]}, {"point": "the products' complex", "molecules": "InH₁₁NO₅⁺ + InH₃O₂Cl₂F⁻", "free_energy_at_25_C_kJ_per_mol": {"ωB97M-V": -72.0, "PBE0-D3(BJ)": -51.1, "r²SCAN-D4": -82.2, "LC-ωPBE-D3(BJ)": -61.8, "ωB97M-V in C-PCM": -98.3}, "energy_without_thermal_terms_by_ωB97M-V_kJ_per_mol": -134.9, "centre": "In6", "centre's_charge": 1.36, "centre's_neighbours": [{"atoms": "In6–N5", "group": "NH₃(In), which leaves", "length_ang": 6.355, "bond_order": 0, "charge": -0.81, "hydrogen_bonds_accepted": 0}, {"atoms": "In6–O7", "group": "OH₂", "length_ang": 2.275, "bond_order": 0.28, "charge": -0.77, "hydrogen_bonds_accepted": 0}, {"atoms": "In6–Cl8", "group": "Cl", "length_ang": 2.479, "bond_order": 0.64, "charge": -0.57, "hydrogen_bonds_accepted": 0}, {"atoms": "In6–Cl9", "group": "Cl", "length_ang": 2.428, "bond_order": 0.7, "charge": -0.54, "hydrogen_bonds_accepted": 0}, {"atoms": "In6–F10", "group": "F", "length_ang": 2.095, "bond_order": 0.37, "charge": -0.66, "hydrogen_bonds_accepted": 1}, {"atoms": "In6–O13", "group": "OH", "length_ang": 2.093, "bond_order": 0.48, "charge": -0.92, "hydrogen_bonds_accepted": 1}]}], "barrier": {"at_25_C_kJ_per_mol": {"ωB97M-V": 56.9, "PBE0-D3(BJ)": 60.7, "r²SCAN-D4": 53.6, "LC-ωPBE-D3(BJ)": 60.2, "ωB97M-V in C-PCM": 52.8}, "range_over_the_methods_kJ_per_mol": 7.9, "that_range_as_percent_of_ωB97M-V's_barrier": 14, "by_ωB97M-V_it_runs": "from intermediate 1 to saddle 2", "its_parts_by_ωB97M-V_kJ_per_mol": {"energy_in_a_vacuum": 82.8, "the_continuum": -8.4, "zero_point_energy": -11.6, "thermal_enthalpy": 3.7, "minus_T_times_entropy": -9.6}, "the_same_rise_by_the_structures'_B3LYP-D4_kJ_per_mol": 69.1}, "rates": [{"celsius": 25, "barrier_by_ωB97M-V_kJ_per_mol": 56.9, "log10_of_the_rate_per_second_with_1_mol_per_L_of_etchant": {"ωB97M-V": 2.8, "PBE0-D3(BJ)": 2.2, "r²SCAN-D4": 3.4, "LC-ωPBE-D3(BJ)": 2.2, "ωB97M-V in C-PCM": 3.5}}, {"celsius": 80, "barrier_by_ωB97M-V_kJ_per_mol": 55.7, "log10_of_the_rate_per_second_with_1_mol_per_L_of_etchant": {"ωB97M-V": 4.6, "PBE0-D3(BJ)": 4.0, "r²SCAN-D4": 5.1, "LC-ωPBE-D3(BJ)": 4.1, "ωB97M-V in C-PCM": 5.2}}], "net_reaction": {"about": "That bond's reaction with the neutral reagent, between separate molecules in the continuum with no explicit water, each at 1 mol/L but for water, which is pure. The form of [OH][In]([OH])(<-[OH2])[NH][In](<-[OH2])([Cl])[Cl] that is used has NH₂(In)(In) and OH(In) in place of the named form's NH(In)(In) and OH₂(In), since none was found that is clearly lower by ωB97M-V. The form of [NH2][In]([OH])([OH])<-[OH2] that is used has NH₃(In) and OH(In) in place of the named form's NH₂(In) and OH₂(In), since none was found that is clearly lower by ωB97M-V. Against eight measured equilibria, ωB97M-V's net reactions are 28 kJ/mol (109%) too favourable for the four in which HF replaces a borate's OH, and 6 (47%) off on average for the rest. Against the NBS tables (Wagman et al., J. Phys. Chem. Ref. Data 11, Suppl. 2, 1982), ωB97M-V in SMD hydrates a lone HF 14 kJ/mol (43%) too weakly, and a water 4 kJ/mol (16%) too strongly, which by itself makes the side with HF too high.", "smiles": "F + [OH][In]([OH])(<-[OH2])[NH][In](<-[OH2])([Cl])[Cl] >> [NH2][In]([OH])([OH])<-[OH2] + [OH2]->[In]([F])([Cl])[Cl]", "free_energy_at_25_C_kJ_per_mol": {"ωB97M-V": -25.8, "PBE0-D3(BJ)": -17.4, "r²SCAN-D4": -25.6, "LC-ωPBE-D3(BJ)": -24.2, "CCSD(T)": -23.0, "ωB97M-V in C-PCM": -19.8}, "energy_without_thermal_terms_by_ωB97M-V_kJ_per_mol": -5.7}, "starts_in_the_search": 11127, "series": ["MCl₂(H₂O)–NHM(OH)₂(H₂O), in which what changes is the element M", "InCl₂(H₂O)–NHIn(OH)₂(H₂O) with each etchant"], "structures_ang": {"the separate cluster": ["O 1.449 1.134 -2.695", "In 0.020 0.400 -1.430", "O -0.053 1.906 0.174", "O -1.942 0.134 -1.942", "N 0.680 -1.313 -0.288", "In -0.035 -1.411 1.753", "O -0.065 0.584 2.338", "Cl 1.431 -2.674 3.185", "Cl -2.232 -2.399 1.760", "H 1.020 1.596 -3.432", "H 0.714 2.503 0.166", "H 0.394 -2.168 -0.777", "H -0.067 1.439 1.101", "H 1.706 -1.327 -0.278", "H -0.806 0.775 2.934", "H -2.212 0.821 -2.571"], "the reactants' complex": ["O -0.449 -3.261 0.144", "In 0.240 -1.319 0.067", "O -1.822 -0.393 0.082", "O 0.287 -1.409 -2.233", "N 1.321 0.565 -0.073", "In 0.237 2.214 -0.973", "O -1.772 1.787 -1.359", "Cl 1.116 4.467 -1.107", "Cl 0.941 1.477 -3.336", "F -1.583 0.750 2.419", "O 0.218 -1.016 2.338", "O 2.331 -2.350 0.146", "O -0.447 2.669 1.191", "H -1.417 -3.251 0.168", "H -1.908 0.027 0.982", "H 0.450 -0.548 -2.688", "H -0.528 -1.767 -2.622", "H 2.185 0.409 -0.600", "H -1.903 1.651 -2.310", "H -1.878 0.395 -0.553", "H -0.492 -0.314 2.514", "H 1.613 0.830 0.872", "H -0.069 -1.817 2.806", "H 2.988 -1.897 0.700", "H 2.289 -3.260 0.487", "H -1.032 3.440 1.257", "H -0.916 1.920 1.684"], "saddle 1": ["O 1.568 -0.692 1.152", "In 0.604 -1.061 -0.930", "O -0.932 -2.264 0.300", "O -2.774 1.133 1.560", "N -0.856 0.529 -0.742", "In -0.642 1.934 0.935", "O 1.484 1.919 0.610", "Cl -1.471 3.969 -0.193", "Cl -0.426 2.751 3.250", "F -0.865 -0.466 2.115", "O 1.997 0.646 -1.602", "O 1.854 -2.618 -1.403", "O -0.291 -1.506 -3.025", "H 0.777 -0.706 1.750", "H -2.357 0.335 1.972", "H -3.177 1.635 2.288", "H 1.940 2.653 1.048", "H -1.793 0.118 -0.717", "H -1.036 -1.674 1.110", "H -0.590 -3.113 0.623", "H 1.791 0.279 1.119", "H 1.952 1.288 -0.821", "H 2.925 0.373 -1.681", "H 2.494 -2.736 -0.686", "H -0.825 1.087 -1.600", "H -1.256 -1.409 -3.091", "H -0.096 -2.405 -3.343"], "intermediate 1": ["O 2.501 -1.200 0.939", "In 0.305 -1.737 0.246", "O -1.849 -2.196 -0.413", "O 0.649 -3.748 0.402", "N 0.451 -0.317 -1.348", "In -1.082 1.276 -1.558", "O -1.892 1.043 0.584", "Cl -2.663 3.195 -1.621", "Cl -0.288 1.669 -3.912", "F -2.499 -0.265 -1.983", "O 1.543 1.321 1.581", "O -0.326 -0.555 1.862", "O 0.511 2.628 -0.544", "H 3.162 -1.289 0.233", "H -2.173 -1.495 -1.056", "H 0.811 0.720 1.891", "H -1.945 1.899 1.036", "H 1.370 0.132 -1.307", "H -1.339 0.437 1.180", "H -1.936 -3.048 -0.867", "H 2.466 -0.240 1.160", "H 1.810 1.848 2.349", "H 1.549 -3.893 0.732", "H -0.624 -1.057 2.636", "H 0.437 -0.818 -2.240", "H 0.155 3.485 -0.260", "H 0.894 2.206 0.276"], "saddle 2": ["O -1.108 -1.719 -0.903", "In 0.573 -1.119 0.498", "O 2.269 -0.568 2.052", "O -0.870 -0.236 2.038", "N 0.847 0.746 -0.444", "In -1.602 2.134 -1.081", "O -2.091 0.337 -2.049", "Cl -3.431 3.761 -1.219", "Cl -0.147 3.027 -2.885", "F -2.396 1.258 0.681", "O 2.089 -2.173 -1.009", "O 0.527 -2.917 1.512", "O -0.219 3.116 0.445", "H -1.832 -2.186 -0.459", "H 2.692 -1.349 2.444", "H 2.589 -2.898 -0.597", "H -1.528 0.353 1.552", "H 1.792 1.081 -0.226", "H -1.791 0.362 -2.971", "H 2.996 -0.040 1.682", "H -1.529 -0.903 -1.375", "H 2.760 -1.571 -1.371", "H -1.391 -0.915 2.493", "H 0.167 -3.602 0.930", "H 0.868 0.605 -1.458", "H -0.602 3.104 1.339", "H 0.369 2.312 0.381"], "the products' complex": ["O 1.036 2.968 -0.596", "In 0.873 1.051 0.206", "O 0.429 0.239 -1.852", "O -1.316 1.378 0.713", "N 1.411 1.887 2.261", "In -2.405 -2.038 -0.966", "O -1.073 -2.589 0.794", "Cl -3.615 -0.936 -2.828", "Cl -3.757 -4.025 -0.623", "F -2.995 -0.515 0.346", "O 3.161 0.731 -0.207", "O 0.852 -0.940 0.871", "O -0.613 -2.091 -2.047", "H 0.885 2.939 -1.552", "H -0.134 0.829 -2.378", "H 3.500 1.317 -0.904", "H -1.678 2.150 0.249", "H 0.791 1.529 2.992", "H 0.015 -0.700 -1.927", "H -0.298 -1.905 0.862", "H -1.544 -2.553 1.641", "H 3.375 -0.171 -0.501", "H -1.967 0.630 0.559", "H 1.355 -1.040 1.693", "H 2.368 1.650 2.536", "H 0.006 -2.702 -1.618", "H 1.338 2.908 2.276"]}, "run_times": ["search by a learned potential (OrbMol-v2) plus a model of solvation (27 atoms): 690 s on 32 vCPUs (AMD EPYC).", "convergence of saddles, with the descents to their ends, by B3LYP-D4 in C-PCM water, in PySCF, 4 runs (27 atoms): 642 to 1,039 s each on 16 vCPUs (AMD EPYC, Intel Xeon).", "relaxation of the lowest candidates by B3LYP-D4 in C-PCM water, in PySCF, 6 runs (27 atoms): 269 to 613 s each on 16 vCPUs (AMD EPYC, Intel Xeon).", "search by a learned potential (OrbMol-v2) plus a model of solvation, 10 runs (11 to 27 atoms): 42 to 1,114 s each on 16 vCPUs (AMD EPYC, Intel Xeon).", "vibrations by B3LYP-D4 in C-PCM water, in PySCF, 7 runs (27 atoms): 705 to 994 s each on 32 vCPUs (AMD EPYC).", "def2-TZVPD single points in PySCF, in four functionals in SMD water, and in ωB97M-V also in C-PCM and a vacuum, 10 runs (27 atoms): 881 to 1,260 s each on 8 vCPUs (AMD EPYC, Intel Xeon).", "relaxation of the lowest candidates by B3LYP-D4 in C-PCM water, in PySCF (16 atoms): 405 s on 8 vCPUs (AMD EPYC).", "vibrations by B3LYP-D4 in C-PCM water, in PySCF (16 atoms): 334 s on 16 vCPUs (AMD EPYC).", "relaxation of the lowest candidates by B3LYP-D4 in C-PCM water, in PySCF, 8 runs (2 to 11 atoms): 12 to 146 s each on 4 vCPUs (AMD EPYC, Intel Xeon).", "vibrations by B3LYP-D4 in C-PCM water, in PySCF, 5 runs (2 to 11 atoms): 7 to 174 s each on 4 vCPUs (AMD EPYC, Intel Xeon).", "def2-TZVPD single points in PySCF, in four functionals in SMD water, and in ωB97M-V also in C-PCM and a vacuum, 6 runs (2 to 16 atoms): 11 to 574 s each on 4 vCPUs (AMD EPYC, Intel Xeon).", "search by a learned potential (OrbMol-v2) plus a model of solvation, 2 runs (2 to 7 atoms): 11 to 129 s each on 4 vCPUs (AMD EPYC)."]}